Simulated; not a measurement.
{"formula": "TlPbInBr6", "space_group": "P-31c", "property": "band gap", "method": {"name": "HSE06, without phonons or spin–orbit coupling, but for the values that name the coupling", "program": "dft", "known_error": "In our tests on 150 semiconductors to which it gave 1 to 4 eV, HSE06 missed the measured gap by 0.3 eV on average, and was up to about 1 eV too narrow in ionic ones."}, "notes": ["The change that spin–orbit coupling makes to the gap is from HSE06 made self-consistent with it.", "In our tests on five halides of Tl or Pb, HSE06's gap with the coupling was 0.4 to 1.0 eV narrower than the measured one."], "structure": {"cell": {"a": 7.454, "c": 13.382}, "sites": [["Tl", "2b", 0, 0, 0], ["Pb", "2c", "1/3", "2/3", 0.25], ["In", "2d", "2/3", "1/3", 0.25], ["Br", "12i", 0.034, 0.3841, 0.6307]], "relaxed_in": "r²SCAN+rVV10", "starting_structure": "a calculated one from the Alexandria database"}, "values": {"band_gap_eV": 3.09, "gap_type": "indirect", "valence_top_at": "Γ", "conduction_bottom_at": "M", "least_direct_gap_eV": 3.25, "least_direct_gap_at": "Γ", "band_gap_with_spin_orbit_eV": 3.0, "least_direct_gap_with_spin_orbit_eV": 3.18}, "ground_state": {"method": "r²SCAN+rVV10", "program": "dft", "energy_above_hull_meV_per_atom": 47, "band_gap_eV": 2.58, "band_gap_with_spin_orbit_eV": 2.51, "magnetic_order": "none"}, "run_times": {"this_property": ["HSE06 single point with band energies (18 atoms, 18 k-points, bands at 4 k-points): 64 s on 16 vCPUs (Intel Xeon).", "HSE06 single point (18 atoms, 12 k-points): 14 s on 16 vCPUs (Intel Xeon).", "HSE06+SOC single point (18 atoms, 12 k-points): 33 s on 32 vCPUs (AMD EPYC).", "Together these used 38 vCPU-minutes."]}}